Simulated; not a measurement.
{"formula": "SrAu4GaAl8", "space_group": "P4mm", "property": "orbital make-up of the electronic states", "method": {"name": "r²SCAN, with Löwdin's projections of the states", "program": "our DFT code", "known_error": "In our tests on 61 crystals, our DFT code and VASP agreed within 0.05 eV on a centre and 1 point on a share nine times in ten, but another choice of orbitals often changes a share by 10 to 60% of itself, and typically moves a centre by 0.1 eV, or by 0.3 for an early metal's d and 0.7 for a metal's p."}, "notes": ["Our DFT code projects the states on free atoms' orbitals, made orthogonal by Löwdin's method, and our own script averages over energy, so counts and shares are approximate.", "A shell's centre is the mean energy of the middle 80% of its filled states, over all its element's atoms, and its marks are the means around their 10% and 90% points. Its count includes its share of the bonds, so a formally empty shell has one too.", "Energies are from the Fermi level, and states are counted down to −12 eV, or −17 for Ga 4s, Ga 4p and Al 3p. A shell may have gaps between its marks, so its centre is a mean and needn't be a level. Weight in a distant band can pull a mark far out, and the centre too.", "Densities of states are of both spins, and are converged to about 5%, except beside narrow peaks and in dips. Those at the Fermi level are averaged over about 0.1 eV, so beside a steep edge they take in its tail.", "The rest of the states lies in shells that aren't named, such as most elements' outer s, or in no orbital, as between the atoms. Most metals' empty p shells aren't projected on, so their neighbours' counts and shares take in part of that weight.", "The empty d shell of Sr is projected on for the shares, and not for the counts.", "The d shell of Sr is wide enough to take in part of the neighbours' states, so its weight at the Fermi level can be too high.", "These states are calculated without spin–orbit coupling, which would split Au 5d."], "values": {"filled_shells": {"Au 5d": {"electrons_per_atom": 9.5, "centre_eV": -6.07, "lower_mark_eV": -7.2, "upper_mark_eV": -4.7}, "Ga 4s": {"electrons_per_atom": 1.2, "centre_eV": -6.5, "lower_mark_eV": -9.0, "upper_mark_eV": -2.2}, "Ga 4p": {"electrons_per_atom": 2.8, "centre_eV": -2.51, "lower_mark_eV": -6.2, "upper_mark_eV": -0.5}, "Al 3p": {"electrons_per_atom": 2.2, "centre_eV": -3.74, "lower_mark_eV": -8.1, "upper_mark_eV": -0.6}}, "states_at_the_fermi_level_per_eV_per_atom": 0.3, "mean_states_per_eV_per_atom_in_ranges_from_the_fermi_level": {"−1.5 to 0 eV": 0.37, "−0.3 to 0 eV": 0.33, "0 to 0.3 eV": 0.27, "0 to 1.5 eV": 0.21}, "shares_at_the_fermi_level_percent": {"Al 3p": 59, "Ga 4p": 9, "Sr 4d": 8, "Au 5d": 6, "Ga 4s": 1, "the rest": 18}, "states_at_the_fermi_level_per_eV_per_atom_of_its_element": {"Sr 4d": 0.33, "Au 5d": 0.061, "Ga 4s": 0.027, "Ga 4p": 0.36, "Al 3p": 0.31}}, "structure": {"cell": {"a": 4.28, "c": 14.585}, "sites": [["Sr", "1a", 0, 0, 0], ["Au", "1a", 0, 0, 0.2937], ["Au", "1a", 0, 0, 0.7013], ["Au", "1b", 0.5, 0.5, 0.4976], ["Au", "1b", 0.5, 0.5, 0.9047], ["Ga", "1b", 0.5, 0.5, 0.0842], ["Al", "2c", 0.5, 0, 0.1917], ["Al", "2c", 0.5, 0, 0.3957], ["Al", "2c", 0.5, 0, 0.6003], ["Al", "2c", 0.5, 0, 0.8033]], "relaxed_in": "r²SCAN", "starting_structure": "a calculated one, made by putting other elements into a structure from the Materials Project or the Crystallography Open Database and relaxing it with the learned potential PET-OMat"}, "ground_state": {"method": "r²SCAN", "program": "our DFT code", "energy_above_hull_meV_per_atom": 0, "magnetic_order": "none"}, "notes_on_the_results": {"notes": ["Within 1.5 eV of the Fermi level the density of states, per eV and atom and averaged over about 0.1 eV, is highest (0.42) at −1.45 eV. Within 1.5 eV of the Fermi level it is lowest (0.16) at +1.25 eV."]}, "run_times": {"this_property": ["Our DFT code, r²SCAN single point with density of states, 2 runs (14 atoms, 192 k-points, 1,125-point k-mesh for the density of states): 30 to 33 s each on 16 vCPUs (AMD EPYC).", "Of these, the runs added for the analysis of the shells (methods run: r²SCAN) used 8.0 vCPU-minutes.", "Of these, the runs added for the analysis of the Fermi level (methods run: r²SCAN) used 8.8 vCPU-minutes.", "A calculation may also rest on runs that weren't added for it."]}}